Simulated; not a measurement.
{"formula": "C17H20AlNS", "space_group": "P-1", "property": "electric field gradients and quadrupole couplings", "method": {"name": "r²SCAN+rVV10", "program": "dft", "known_error": "In our tests on 74 crystals, 83 quadrupole couplings of various elements lay typically 10% from the measured ones, and within 25% four times in five, though small ones can be far off."}, "notes": ["The gradients are for atoms at rest. Vzz is the tensor's principal value of largest size. A coupling is the size of eQVzz/h, for the isotope's tabulated quadrupole moment Q (Stone, IAEA, INDC(NDS)-0833, 2021). A site's number counts its element's sites in the structure's order.", "Our tests had no ²H, and no ¹⁴N in a molecule. Where water or a CH₃, NH₃ or NH₄ group turns, a measured coupling is an average, and can be far smaller.", "The remaining notes are on the crystal's structure and ground state.", "In a crystal of molecules, the gap in r²SCAN+rVV10 was typically 35 to 45% narrower than by G₀W₀ in our tests."], "caution": "Some of these results are doubtful; see the notes after them.", "values": {"sites": {"N": {"Vzz_1e21_V_per_m2": -4.67, "asymmetry": 0.77, "isotope": "14N", "quadrupole_coupling_size_MHz": 2.31, "highest_NQR_line_MHz": 2.17}, "H1": {"Vzz_1e21_V_per_m2": 2.87, "asymmetry": 0.06, "isotope": "2H", "quadrupole_coupling_size_MHz": 0.198, "highest_NQR_line_MHz": 0.152}, "H2": {"Vzz_1e21_V_per_m2": 2.84, "asymmetry": 0.06, "isotope": "2H", "quadrupole_coupling_size_MHz": 0.196, "highest_NQR_line_MHz": 0.15}, "H3": {"Vzz_1e21_V_per_m2": 2.93, "asymmetry": 0.06, "isotope": "2H", "quadrupole_coupling_size_MHz": 0.202, "highest_NQR_line_MHz": 0.154}, "H4": {"Vzz_1e21_V_per_m2": 2.86, "asymmetry": 0.06, "isotope": "2H", "quadrupole_coupling_size_MHz": 0.197, "highest_NQR_line_MHz": 0.151}, "H5": {"Vzz_1e21_V_per_m2": 2.88, "asymmetry": 0.06, "isotope": "2H", "quadrupole_coupling_size_MHz": 0.199, "highest_NQR_line_MHz": 0.152}, "H6": {"Vzz_1e21_V_per_m2": 2.9, "asymmetry": 0.06, "isotope": "2H", "quadrupole_coupling_size_MHz": 0.201, "highest_NQR_line_MHz": 0.153}, "H7": {"Vzz_1e21_V_per_m2": 2.86, "asymmetry": 0.05, "isotope": "2H", "quadrupole_coupling_size_MHz": 0.198, "highest_NQR_line_MHz": 0.151}, "H8": {"Vzz_1e21_V_per_m2": 2.91, "asymmetry": 0.07, "isotope": "2H", "quadrupole_coupling_size_MHz": 0.201, "highest_NQR_line_MHz": 0.155}, "H9": {"Vzz_1e21_V_per_m2": 2.87, "asymmetry": 0.07, "isotope": "2H", "quadrupole_coupling_size_MHz": 0.199, "highest_NQR_line_MHz": 0.152}, "H10": {"Vzz_1e21_V_per_m2": 2.9, "asymmetry": 0.06, "isotope": "2H", "quadrupole_coupling_size_MHz": 0.201, "highest_NQR_line_MHz": 0.153}, "H11": {"Vzz_1e21_V_per_m2": 2.8, "asymmetry": 0.04, "isotope": "2H", "quadrupole_coupling_size_MHz": 0.194, "highest_NQR_line_MHz": 0.147}, "H12": {"Vzz_1e21_V_per_m2": 2.86, "asymmetry": 0.06, "isotope": "2H", "quadrupole_coupling_size_MHz": 0.198, "highest_NQR_line_MHz": 0.151}, "H13": {"Vzz_1e21_V_per_m2": 2.83, "asymmetry": 0.07, "isotope": "2H", "quadrupole_coupling_size_MHz": 0.196, "highest_NQR_line_MHz": 0.15}, "H14": {"Vzz_1e21_V_per_m2": 2.9, "asymmetry": 0.06, "isotope": "2H", "quadrupole_coupling_size_MHz": 0.201, "highest_NQR_line_MHz": 0.153}, "H15": {"Vzz_1e21_V_per_m2": 2.89, "asymmetry": 0.06, "isotope": "2H", "quadrupole_coupling_size_MHz": 0.2, "highest_NQR_line_MHz": 0.153}, "H16": {"Vzz_1e21_V_per_m2": 2.94, "asymmetry": 0.07, "isotope": "2H", "quadrupole_coupling_size_MHz": 0.203, "highest_NQR_line_MHz": 0.156}, "H17": {"Vzz_1e21_V_per_m2": 2.87, "asymmetry": 0.07, "isotope": "2H", "quadrupole_coupling_size_MHz": 0.198, "highest_NQR_line_MHz": 0.152}, "H18": {"Vzz_1e21_V_per_m2": 2.77, "asymmetry": 0.02, "isotope": "2H", "quadrupole_coupling_size_MHz": 0.192, "highest_NQR_line_MHz": 0.145}, "H19": {"Vzz_1e21_V_per_m2": 2.82, "asymmetry": 0.04, "isotope": "2H", "quadrupole_coupling_size_MHz": 0.195, "highest_NQR_line_MHz": 0.148}, "H20": {"Vzz_1e21_V_per_m2": 2.87, "asymmetry": 0.07, "isotope": "2H", "quadrupole_coupling_size_MHz": 0.199, "highest_NQR_line_MHz": 0.152}, "Al": {"Vzz_1e21_V_per_m2": 6.77, "asymmetry": 0.19, "Vzz_axis": "towards a neighbouring N", "isotope": "27Al", "quadrupole_coupling_size_MHz": 24.0, "highest_NQR_line_MHz": 7.15}, "C1": {"Vzz_1e21_V_per_m2": -2.34, "asymmetry": 0.12}, "C2": {"Vzz_1e21_V_per_m2": 2.91, "asymmetry": 0.02}, "C3": {"Vzz_1e21_V_per_m2": 2.89, "asymmetry": 0.03}, "C4": {"Vzz_1e21_V_per_m2": -2.41, "asymmetry": 0.56}, "C5": {"Vzz_1e21_V_per_m2": -2.46, "asymmetry": 0.18}, "C6": {"Vzz_1e21_V_per_m2": 3.1, "asymmetry": 0.22}, "C7": {"Vzz_1e21_V_per_m2": 2.5, "asymmetry": 0.34}, "C8": {"Vzz_1e21_V_per_m2": 2.5, "asymmetry": 0.38}, "C9": {"Vzz_1e21_V_per_m2": -1.75, "asymmetry": 0.87}, "C10": {"Vzz_1e21_V_per_m2": 2.71, "asymmetry": 0.15}, "C11": {"Vzz_1e21_V_per_m2": -2.17, "asymmetry": 0.11}, "C12": {"Vzz_1e21_V_per_m2": -2.21, "asymmetry": 0.06}, "C13": {"Vzz_1e21_V_per_m2": 2.96, "asymmetry": 0.2}, "C14": {"Vzz_1e21_V_per_m2": 3.56, "asymmetry": 0.16}, "C15": {"Vzz_1e21_V_per_m2": 2.67, "asymmetry": 0.16}, "C16": {"Vzz_1e21_V_per_m2": 0.78, "asymmetry": 0.2}, "C17": {"Vzz_1e21_V_per_m2": -2.22, "asymmetry": 0.05}, "S": {"Vzz_1e21_V_per_m2": 16.5, "asymmetry": 0.67, "isotope": "33S", "quadrupole_coupling_size_MHz": 27.8, "highest_NQR_line_MHz": 14.9}}}, "structure": {"cell": {"a": 8.34, "b": 10.114, "c": 11.045, "alpha": 61.97, "beta": 72.32, "gamma": 72.11}, "sites": [["N", "2i", 0.0055, 0.152, 0.2456], ["H", "2i", 0.0429, 0.2799, 0.8705], ["H", "2i", 0.0589, 0.7512, 0.5484], ["H", "2i", 0.152, 0.4537, 0.2691], ["H", "2i", 0.1663, 0.5531, 0.458], ["H", "2i", 0.1294, 0.4855, 0.1037], ["H", "2i", 0.1823, 0.0861, 0.5141], ["H", "2i", 0.2202, 0.695, 0.2015], ["H", "2i", 0.2536, 0.8916, 0.2612], ["H", "2i", 0.2809, 0.0565, 0.8851], ["H", "2i", 0.2611, 0.9351, 0.462], ["H", "2i", 0.2918, 0.2674, 0.5239], ["H", "2i", 0.3352, 0.4445, 0.1391], ["H", "2i", 0.3576, 0.48, 0.8714], ["H", "2i", 0.3095, 0.1705, 1.0078], ["H", "2i", 0.4011, 0.0437, 0.4458], ["H", "2i", 0.4506, 0.0233, 0.1112], ["H", "2i", 0.4693, 0.2858, 0.7767], ["H", "2i", 0.4903, 0.3261, 0.4565], ["H", "2i", 0.454, 0.1793, 0.6256], ["H", "2i", 0.4843, 0.212, 0.0306], ["Al", "2i", 0.2331, 0.1931, 0.2424], ["C", "2i", 0.0064, 0.0307, 0.2183], ["C", "2i", 0.0313, 0.192, 0.8456], ["C", "2i", 0.1184, 0.7938, 0.1957], ["C", "2i", 0.1444, 0.7527, 0.7618], ["C", "2i", 0.1452, 0.9584, 0.8198], ["C", "2i", 0.1466, 0.6479, 0.5998], ["C", "2i", 0.1386, 0.9036, 0.2281], ["C", "2i", 0.1648, 0.0682, 0.8535], ["C", "2i", 0.1995, 0.6292, 0.7168], ["C", "2i", 0.209, 0.5371, 0.5483], ["C", "2i", 0.2073, 0.4152, 0.185], ["C", "2i", 0.2726, 0.0515, 0.4337], ["C", "2i", 0.3174, 0.4976, 0.7793], ["C", "2i", 0.3268, 0.4054, 0.6099], ["C", "2i", 0.3799, 0.3881, 0.7258], ["C", "2i", 0.394, 0.2878, 0.5518], ["C", "2i", 0.385, 0.1422, 0.0854], ["S", "2i", 0.2905, 0.7973, 0.8126]], "relaxed_in": "r²SCAN+rVV10", "starting_structure": "a measured one from the Crystallography Open Database"}, "ground_state": {"method": "r²SCAN+rVV10", "program": "dft", "energy_above_hull_meV_per_atom": 188, "magnetic_order": "none"}, "notes_on_the_results": {"notes": ["By Löwdin's projections, Al's p orbital along the axis of Vzz holds 0.32 electrons, and the two across it 0.49 each on average. These counts move charge from anions to cations, so they compare only between sites with like neighbours, and to about 0.03 electron. In our tests an imbalance of under 0.2 electron followed the gradient poorly.", "Where the asymmetry is near 1, Vzz's sign and axis say little.", "The remaining notes are on the crystal's structure and ground state.", "Its volume ends 6% smaller than in the measured structure from which it began. The calculation leaves out thermal and zero-point expansion."]}, "run_times": {"this_property": ["r²SCAN+rVV10 single point with electric field gradients (80 atoms, 64 k-points): 54 s on 16 vCPUs (Intel Xeon).", "r²SCAN+rVV10 single point (80 atoms, 64 k-points): 45 s on 16 vCPUs (AMD EPYC).", "Together these used 26 vCPU-minutes."]}}